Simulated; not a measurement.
{"formula": "C15H15FN2OS", "space_group": "Cc", "property": "electric field gradients and quadrupole couplings", "method": {"name": "r²SCAN+rVV10", "program": "dft", "known_error": "In our tests on 74 crystals, 83 quadrupole couplings of various elements lay typically 10% from the measured ones, and within 25% four times in five, though small ones can be far off."}, "notes": ["The gradients are for atoms at rest. Vzz is the tensor's principal value of largest size. A coupling is the size of eQVzz/h, for the isotope's tabulated quadrupole moment Q (Stone, IAEA, INDC(NDS)-0833, 2021). A site's number counts its element's sites in the structure's order.", "Our tests had no ²H, and no ¹⁴N in a molecule. Where water or a CH₃, NH₃ or NH₄ group turns, a measured coupling is an average, and can be far smaller.", "The remaining notes are on the crystal's structure and ground state.", "In a crystal of molecules, the gap in r²SCAN+rVV10 was typically 35 to 45% narrower than by G₀W₀ in our tests."], "caution": "Some of these results are doubtful; see the notes after them.", "structure": {"cell": {"a": 10.716, "b": 13.888, "c": 9.341, "beta": 114.49}, "sites": [["C", "4a", 0, 0.0537, 0], ["C", "4a", 0.015, 0.171, 0.2147], ["C", "4a", 0.1402, 0.3088, 0.5883], ["C", "4a", 0.1603, 0.2143, 0.6415], ["C", "4a", 0.1644, 0.3836, 0.6958], ["C", "4a", 0.2064, 0.1929, 0.8009], ["C", "4a", 0.2095, 0.3612, 0.8526], ["C", "4a", 0.2344, 0.267, 0.9112], ["C", "4a", 0.3406, 0.1769, 0.1636], ["C", "4a", 0.3936, 0.1882, 0.3328], ["C", "4a", 0.4219, 0.1053, 0.4267], ["C", "4a", 0.4123, 0.3774, 0.3691], ["C", "4a", 0.4225, 0.2754, 0.427], ["C", "4a", 0.4689, 0.2578, 0.5836], ["C", "4a", 0.4799, 0.4315, 0.6506], ["H", "4a", 0.0435, 0.0177, 0.2405], ["H", "4a", 0.108, 0.0643, 0.0237], ["H", "4a", 0.126, 0.1782, 0.2847], ["H", "4a", 0.1057, 0.3252, 0.4643], ["H", "4a", 0.1413, 0.1555, 0.5589], ["H", "4a", 0.1479, 0.4583, 0.6592], ["H", "4a", 0.2196, 0.1192, 0.8405], ["H", "4a", 0.2786, 0.3169, 0.131], ["H", "4a", 0.3048, 0.4018, 0.3206], ["H", "4a", 0.3758, 0.0007, 0.2659], ["H", "4a", 0.3733, 0.4467, 0.6276], ["H", "4a", 0.401, 0.0387, 0.9552], ["H", "4a", 0.4461, 0.3813, 0.2736], ["H", "4a", 0.466, 0.3138, 0.7947], ["H", "4a", 0.4738, 0.4795, 0.9591], ["O", "4a", 0.3439, 0.0981, 0.1011], ["N", "4a", 0.2822, 0.2564, 0.0733], ["N", "4a", 0.4109, 0.0125, 0.3829], ["S", "4a", 0.4803, 0.1349, 0.624], ["F", "4a", 0.2313, 0.4331, 0.9585]], "relaxed_in": "r²SCAN+rVV10", "starting_structure": "a measured one from the Crystallography Open Database"}, "values": {"sites": {"C1": {"Vzz_1e21_V_per_m2": -0.69, "asymmetry": 0.96}, "C2": {"Vzz_1e21_V_per_m2": 0.81, "asymmetry": 0.35}, "C3": {"Vzz_1e21_V_per_m2": 2.49, "asymmetry": 0.18}, "C4": {"Vzz_1e21_V_per_m2": 2.74, "asymmetry": 0.13}, "C5": {"Vzz_1e21_V_per_m2": 2.29, "asymmetry": 0.27}, "C6": {"Vzz_1e21_V_per_m2": 2.3, "asymmetry": 0.49}, "C7": {"Vzz_1e21_V_per_m2": 4.58, "asymmetry": 0.73}, "C8": {"Vzz_1e21_V_per_m2": -2.49, "asymmetry": 0.13}, "C9": {"Vzz_1e21_V_per_m2": 2.71, "asymmetry": 0.9}, "C10": {"Vzz_1e21_V_per_m2": -0.6, "asymmetry": 0.67}, "C11": {"Vzz_1e21_V_per_m2": -2.1, "asymmetry": 0.46}, "C12": {"Vzz_1e21_V_per_m2": 0.6, "asymmetry": 0.76}, "C13": {"Vzz_1e21_V_per_m2": 1.57, "asymmetry": 0.62}, "C14": {"Vzz_1e21_V_per_m2": 2.23, "asymmetry": 0.81}, "C15": {"Vzz_1e21_V_per_m2": 0.64, "asymmetry": 0.97}, "H1": {"Vzz_1e21_V_per_m2": 2.78, "asymmetry": 0.02, "isotope": "2H", "quadrupole_coupling_size_MHz": 0.192, "highest_NQR_line_MHz": 0.145}, "H2": {"Vzz_1e21_V_per_m2": 2.65, "asymmetry": 0.02, "isotope": "2H", "quadrupole_coupling_size_MHz": 0.183, "highest_NQR_line_MHz": 0.138}, "H3": {"Vzz_1e21_V_per_m2": 2.63, "asymmetry": 0.03, "isotope": "2H", "quadrupole_coupling_size_MHz": 0.182, "highest_NQR_line_MHz": 0.138}, "H4": {"Vzz_1e21_V_per_m2": 2.93, "asymmetry": 0.07, "isotope": "2H", "quadrupole_coupling_size_MHz": 0.202, "highest_NQR_line_MHz": 0.155}, "H5": {"Vzz_1e21_V_per_m2": 2.9, "asymmetry": 0.07, "isotope": "2H", "quadrupole_coupling_size_MHz": 0.201, "highest_NQR_line_MHz": 0.154}, "H6": {"Vzz_1e21_V_per_m2": 2.89, "asymmetry": 0.06, "isotope": "2H", "quadrupole_coupling_size_MHz": 0.199, "highest_NQR_line_MHz": 0.152}, "H7": {"Vzz_1e21_V_per_m2": 2.94, "asymmetry": 0.04, "isotope": "2H", "quadrupole_coupling_size_MHz": 0.203, "highest_NQR_line_MHz": 0.155}, "H8": {"Vzz_1e21_V_per_m2": 3.59, "asymmetry": 0.2, "isotope": "2H", "quadrupole_coupling_size_MHz": 0.248, "highest_NQR_line_MHz": 0.199}, "H9": {"Vzz_1e21_V_per_m2": 2.63, "asymmetry": 0.03, "isotope": "2H", "quadrupole_coupling_size_MHz": 0.182, "highest_NQR_line_MHz": 0.138}, "H10": {"Vzz_1e21_V_per_m2": 3.51, "asymmetry": 0.14, "isotope": "2H", "quadrupole_coupling_size_MHz": 0.242, "highest_NQR_line_MHz": 0.191}, "H11": {"Vzz_1e21_V_per_m2": 2.76, "asymmetry": 0.02, "isotope": "2H", "quadrupole_coupling_size_MHz": 0.191, "highest_NQR_line_MHz": 0.144}, "H12": {"Vzz_1e21_V_per_m2": 3.27, "asymmetry": 0.19, "isotope": "2H", "quadrupole_coupling_size_MHz": 0.226, "highest_NQR_line_MHz": 0.18}, "H13": {"Vzz_1e21_V_per_m2": 2.7, "asymmetry": 0.04, "isotope": "2H", "quadrupole_coupling_size_MHz": 0.187, "highest_NQR_line_MHz": 0.142}, "H14": {"Vzz_1e21_V_per_m2": 2.69, "asymmetry": 0.03, "isotope": "2H", "quadrupole_coupling_size_MHz": 0.186, "highest_NQR_line_MHz": 0.141}, "H15": {"Vzz_1e21_V_per_m2": 2.77, "asymmetry": 0.02, "isotope": "2H", "quadrupole_coupling_size_MHz": 0.191, "highest_NQR_line_MHz": 0.144}, "O": {"Vzz_1e21_V_per_m2": -14.4, "asymmetry": 0.5, "isotope": "17O", "quadrupole_coupling_size_MHz": 8.93, "highest_NQR_line_MHz": 2.56}, "N1": {"Vzz_1e21_V_per_m2": -7.84, "asymmetry": 0.3, "Vzz_axis": "at 86° to the line to its nearest atom, an H", "isotope": "14N", "quadrupole_coupling_size_MHz": 3.87, "highest_NQR_line_MHz": 3.19}, "N2": {"Vzz_1e21_V_per_m2": -7.63, "asymmetry": 0.41, "Vzz_axis": "at 82° to the line to its nearest atom, an H", "isotope": "14N", "quadrupole_coupling_size_MHz": 3.77, "highest_NQR_line_MHz": 3.22}, "S": {"Vzz_1e21_V_per_m2": 17.3, "asymmetry": 0.83, "isotope": "33S", "quadrupole_coupling_size_MHz": 29.1, "highest_NQR_line_MHz": 16.1}, "F": {"Vzz_1e21_V_per_m2": 27.1, "asymmetry": 0.11}}}, "ground_state": {"method": "r²SCAN+rVV10", "program": "dft", "energy_above_hull_meV_per_atom": 192, "magnetic_order": "none"}, "notes_on_the_results": {"notes": ["By Löwdin's projections, N1's p orbital along the axis of Vzz holds 1.61 electrons, and the two across it 1.24 each on average; N2's p orbital along the axis of Vzz holds 1.67 electrons, and the two across it 1.28 each on average. These counts move charge from anions to cations, so they compare only between sites with like neighbours, and to about 0.03 electron. In our tests such counts followed large changes of a gradient, but not always those of about 10%.", "Where the asymmetry is near 1, Vzz's sign and axis say little.", "The remaining notes are on the crystal's structure and ground state.", "Its volume ends 7% smaller than in the measured structure from which it began. The calculation leaves out thermal and zero-point expansion."]}, "run_times": {"this_property": ["r²SCAN+rVV10 single point with electric field gradients (70 atoms, 84 k-points): 37 s on 16 vCPUs (Intel Xeon).", "r²SCAN+rVV10 single point (70 atoms, 84 k-points): 1.8 min on 16 vCPUs (Intel Xeon).", "Together these used 38 vCPU-minutes."]}}